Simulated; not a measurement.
{"formula": "Ca2Pd3AuAl4", "space_group": "P-4m2", "property": "electric field gradients and quadrupole couplings", "method": {"name": "r²SCAN", "program": "our DFT code", "known_error": "These runs use's own PAW data, which differ from the ground state's."}, "notes": ["The gradients are for atoms at rest. Vzz is the tensor's principal value of largest size. A coupling is the size of eQVzz/h, for the isotope's tabulated quadrupole moment Q (Stone, IAEA, INDC(NDS)-0833, 2021). A site's number counts its element's sites in the structure's order.", "Spin–orbit coupling is left out, which can move the gradients at and beside Au. In our tests it moved some heavy elements' by next to nothing, and Bi's in Bi₂Se₃ by over half."], "structure": {"cell": {"a": 4.391, "c": 9.985}, "sites": [["Ca", "2g", 0, 0.5, 0.2461], ["Pd", "1a", 0, 0, 0], ["Pd", "2g", 0, 0.5, 0.6265], ["Au", "1b", 0.5, 0.5, 0], ["Al", "1c", 0.5, 0.5, 0.5], ["Al", "1d", 0, 0, 0.5], ["Al", "2g", 0, 0.5, 0.8731]], "relaxed_in": "r²SCAN", "starting_structure": "a calculated one from the Alexandria database"}, "values": {"sites": {"Ca": {"Vzz_1e21_V_per_m2": 0.74, "asymmetry": 0.04, "isotope": "43Ca", "quadrupole_coupling_size_MHz": 0.729, "highest_NQR_line_MHz": 0.156}, "Pd1": {"Vzz_1e21_V_per_m2": 6.68, "asymmetry": 0.0, "isotope": "105Pd", "quadrupole_coupling_size_MHz": 107, "highest_NQR_line_MHz": 32.0}, "Pd2": {"Vzz_1e21_V_per_m2": 0.52, "asymmetry": 0.29, "isotope": "105Pd", "quadrupole_coupling_size_MHz": 8.36, "highest_NQR_line_MHz": 2.47}, "Au": {"Vzz_1e21_V_per_m2": 15.5, "asymmetry": 0.0, "Vzz_axis": "along c", "isotope": "197Au", "quadrupole_coupling_size_MHz": 206, "highest_NQR_line_MHz": 103}, "Al1": {"Vzz_1e21_V_per_m2": 0.58, "asymmetry": 0.0, "isotope": "27Al", "quadrupole_coupling_size_MHz": 2.06, "highest_NQR_line_MHz": 0.619}, "Al2": {"Vzz_1e21_V_per_m2": 0.58, "asymmetry": 0.0, "isotope": "27Al", "quadrupole_coupling_size_MHz": 2.06, "highest_NQR_line_MHz": 0.619}, "Al3": {"Vzz_1e21_V_per_m2": -0.74, "asymmetry": 0.32, "isotope": "27Al", "quadrupole_coupling_size_MHz": 2.62, "highest_NQR_line_MHz": 0.77}}}, "ground_state": {"method": "r²SCAN", "program": "our DFT code", "energy_above_hull_meV_per_atom": 80, "magnetic_order": "none"}, "notes_on_the_results": {"notes": ["By Löwdin's projections in our DFT code, Au's d orbitals hold 9.59 electrons, and dxy + dx²−y² − (dxz + dyz)/2 − dz² is −0.02, with z along the axis of Vzz. These counts move charge from anions to cations, so they compare only between sites with like neighbours, and to about 0.03 electron. A positive imbalance makes Vzz more positive, but uneven p orbitals, which aren't counted, often outweigh it.", "The gradient at Pd1 and Pd2 is what is left of large parts that cancel. In our repeats of gradients over 0.3 × 10²¹ V/m² that passed our other checks, our DFT code's and VASP's sizes differed by over a quarter at 3 of 36 sites of Pd.", "The gradient at Au is less sure than the known error says. Those of linear gold(I) were 11 to 38% too small, and those of square-planar gold(III) up to 1.9 mm/s off, most of all where the measured one is near zero.", "At Ca, Pd1, Pd2, Al1, Al2 and Al3, a coarser mesh of k-points may change the gradient by up to a quarter, or by 0.04 × 10²¹ V/m² where it is small."]}, "run_times": {"this_property": ["Our DFT code, r²SCAN single point with electric field gradients (10 atoms, 2,028 k-points): 2.4 min on 4 vCPUs (Intel Xeon).", "Our DFT code, r²SCAN single point with electric field gradients on a coarser k-mesh as a check (10 atoms, 968 k-points): 91 s on 4 vCPUs (Intel Xeon).", "Our DFT code, r²SCAN single point (10 atoms, 486 k-points): 46 s on 4 vCPUs (AMD EPYC).", "Together these used 19 vCPU-minutes."]}}